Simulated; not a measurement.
{"material": "amorphous Sc₀.₅Ta₀.₅O₁.₇₁N₀.₁₉ on 4H-SiC", "family": "amorphous insulators on GaN and silicon carbide", "design": {"channel": "4H-SiC", "host": "Sc", "guest": "Ta", "share": 0.5, "nitrogen": 0.1}, "what": "one cell of amorphous Sc₀.₅Ta₀.₅O₁.₇₁N₀.₁₉", "formula": "Sc17Ta17N6O59", "method": "Quenched from the melt with the learned potential PET-MAD, which also gave the vibrations, and relaxed with its cell in r²SCAN (our DFT code). The gap with vibrations is from one snapshot, so its difference from the gap at rest is noisy. A gap is at Γ. It passes over one filled level for every 20 anions, and up to as many empty ones that are spread over fewer than ten atoms. The optical permittivity is from r²SCAN in VASP.", "check_against_measurements": {"summary": "Barriers for holes were compared with 18 photoemission values from three groups, mostly of simple oxides on GaN. A change of insulator within one group's values was 0.63 eV off, against 1.03 eV for predicting no change, but among the metal oxides alone it was hardly better than predicting no change. Barriers for electrons failed the same check (1.6 eV off, no better than no change), and oxynitrides, the interface's own dipole and the other properties are unchecked.", "properties": {"barrier for holes": {"bar": "missed, with an error in a change of 0.63 eV, where 0.5 was allowed and predicting no change gives 1.03", "least_change_taken_as_resolved": "0.65 eV"}}, "failed": {"barrier for electrons": "an error in a change of 1.63 eV, against a bar of 0.50 and 1.60 for predicting no change"}}, "known_limit": "Against 12 measured cases on GaN and SiC, ten of this method's conduction edges were within about 0.8 eV, as often high as low. MgO's was about 3 eV too low, and that of an oxide of Al and Ti 1.5 eV too high. So a change in the barrier for electrons between insulators was no better than predicting none.", "caveats": ["By our own rule, a cell is partly crystallised if its cations' strongest Bragg peak is over half a perfect crystal's. Glassy ones have 0.15 to 0.4 of it, and some lie between.", "The hybrid's gaps of these glasses can miss those of real films by about 2 eV either way. Silica's is 9.9 eV against a measured 8.9 (Afanas'ev and Stesmans, 2000), and MgO's barriers on GaN are 2.3 eV for holes and 0.1 for electrons, against a measured 1.2 and 2.8 (Supardan and colleagues, 2019)."], "quench_ps": 14.4, "partly_crystallised": true, "density_g_cm3": 6.296, "optical_permittivity_zz": 4.616, "gap_ev": {"r2scan": 3.622, "hse06": 4.632, "dielectric_dependent_pbe0": 5.106, "dielectric_dependent_pbe0_with_vibrations": 5.069}, "cations": {"Sc": {"anions_around": 6.059, "median_bond_angstrom": 2.131}, "Ta": {"anions_around": 5.706, "median_bond_angstrom": 1.976}}, "largest_force_left_ev_angstrom": 0.055, "structure_from_learned_potential": {"lattice_angstrom": [[10.884, 0.0, 0.0], [0.0, 10.884, 0.0], [0.0, 0.0, 10.884]], "sites_fractional": [["O", 0.1507, 0.1009, 0.5345], ["Ta", 0.7727, 0.0768, 0.6454], ["N", 0.7853, 0.9944, 0.7973], ["O", 0.082, 0.5186, 0.9957], ["Ta", 0.0099, 0.5443, 0.1605], ["Ta", 0.8946, 0.3337, 0.7922], ["N", 0.3026, 0.6369, 0.1182], ["Ta", 0.6885, 0.5257, 0.5818], ["O", 0.2969, 0.9241, 0.1079], ["O", 0.5952, 0.8312, 0.7795], ["Sc", 0.4499, 0.0391, 0.1117], ["O", 0.596, 0.1173, 0.6723], ["O", 0.8414, 0.4632, 0.6721], ["O", 0.3557, 0.7803, 0.686], ["O", 0.6346, 0.5837, 0.7643], ["Sc", 0.8045, 0.809, 0.7304], ["Sc", 0.8574, 0.0677, 0.9832], ["Ta", 0.49, 0.2666, 0.6527], ["O", 0.8419, 0.1274, 0.1581], ["Sc", 0.2093, 0.9745, 0.9472], ["O", 0.4981, 0.5249, 0.2519], ["O", 0.1054, 0.368, 0.4994], ["O", 0.0276, 0.9712, 0.9685], ["Sc", 0.6887, 0.8349, 0.1475], ["N", 0.5074, 0.6339, 0.5687], ["O", 0.3267, 0.6693, 0.3918], ["O", 0.6499, 0.6773, 0.0614], ["O", 0.9501, 0.2289, 0.9278], ["O", 0.7077, 0.6888, 0.315], ["Ta", 0.4943, 0.6977, 0.7528], ["O", 0.3144, 0.3874, 0.3391], ["O", 0.4462, 0.2371, 0.0826], ["Sc", 0.4849, 0.2867, 0.2764], ["N", 0.1609, 0.7666, 0.9271], ["N", 0.3211, 0.2251, 0.7239], ["O", 0.9867, 0.8091, 0.767], ["O", 0.1118, 0.6122, 0.5773], ["O", 0.7508, 0.696, 0.5827], ["O", 0.4795, 0.2308, 0.4819], ["Ta", 0.2326, 0.6115, 0.947], ["Ta", 0.3119, 0.7903, 0.2212], ["Sc", 0.1857, 0.4523, 0.6536], ["Sc", 0.5964, 0.01, 0.8704], ["O", 0.8203, 0.925, 0.5673], ["O", 0.6166, 0.3799, 0.6522], ["O", 0.4086, 0.0562, 0.9169], ["Ta", 0.8596, 0.1, 0.3213], ["O", 0.2811, 0.3948, 0.9414], ["Sc", 0.7006, 0.4926, 0.284], ["Ta", 0.1539, 0.3166, 0.3322], ["O", 0.5821, 0.9409, 0.0451], ["O", 0.5121, 0.1045, 0.2735], ["O", 0.0926, 0.3678, 0.1719], ["O", 0.422, 0.6546, 0.9102], ["O", 0.8031, 0.4771, 0.4451], ["O", 0.205, 0.1663, 0.9701], ["O", 0.9936, 0.0034, 0.3441], ["Ta", 0.0886, 0.7071, 0.4309], ["Sc", 0.9192, 0.3497, 0.5119], ["O", 0.1726, 0.8391, 0.5239], ["O", 0.9513, 0.2522, 0.3602], ["O", 0.1994, 0.9595, 0.7628], ["Sc", 0.634, 0.3034, 0.0189], ["O", 0.5173, 0.2852, 0.8441], ["O", 0.397, 0.0025, 0.5693], ["O", 0.8496, 0.4982, 0.1632], ["O", 0.6856, 0.1421, 0.9594], ["Sc", 0.5448, 0.0562, 0.4434], ["Ta", 0.3638, 0.243, 0.9181], ["O", 0.5855, 0.4549, 0.437], ["O", 0.3507, 0.9141, 0.351], ["O", 0.3613, 0.4313, 0.5809], ["O", 0.2042, 0.1612, 0.302], ["O", 0.0609, 0.3841, 0.784], ["Ta", 0.7486, 0.8073, 0.4314], ["O", 0.7735, 0.392, 0.9111], ["Sc", 0.7167, 0.5655, 0.9281], ["O", 0.0765, 0.5603, 0.3214], ["Ta", 0.4247, 0.5295, 0.4489], ["O", 0.9296, 0.7544, 0.4281], ["O", 0.1463, 0.8056, 0.2885], ["O", 0.7308, 0.1227, 0.4525], ["O", 0.2334, 0.5853, 0.7727], ["O", 0.5845, 0.8699, 0.4735], ["Ta", 0.9715, 0.8018, 0.9554], ["Sc", 0.1692, 0.9884, 0.3855], ["Ta", 0.2644, 0.0719, 0.6522], ["Sc", 0.1603, 0.7641, 0.7129], ["O", 0.5571, 0.4759, 0.0118], ["Sc", 0.402, 0.8144, 0.5047], ["O", 0.6471, 0.3306, 0.2091], ["O", 0.8329, 0.8832, 0.0419], ["O", 0.9915, 0.7069, 0.1084], ["O", 0.7595, 0.931, 0.3044], ["O", 0.4888, 0.7712, 0.1983], ["Sc", 0.1057, 0.3214, 0.9802], ["O", 0.8397, 0.6949, 0.8887], ["Ta", 0.486, 0.6098, 0.1], ["N", 0.8791, 0.2183, 0.6583]]}, "structure_after_r2scan": {"lattice_angstrom": [[10.795, 0.012, 0.063], [0.012, 10.966, -0.056], [0.063, -0.056, 10.848]], "sites_fractional": [["O", 0.1443, 0.1004, 0.5377], ["Ta", 0.7709, 0.0785, 0.6436], ["N", 0.783, 0.9979, 0.7956], ["O", 0.0834, 0.5187, 0.9967], ["Ta", 0.0109, 0.5468, 0.1618], ["Ta", 0.8958, 0.3343, 0.7907], ["N", 0.3013, 0.6368, 0.119], ["Ta", 0.6866, 0.5267, 0.5822], ["O", 0.2982, 0.926, 0.1093], ["O", 0.5973, 0.8282, 0.7779], ["Sc", 0.4525, 0.0416, 0.1099], ["O", 0.594, 0.119, 0.6647], ["O", 0.8422, 0.4616, 0.6711], ["O", 0.3581, 0.7878, 0.6897], ["O", 0.6345, 0.5842, 0.7645], ["Sc", 0.8037, 0.8116, 0.728], ["Sc", 0.8566, 0.0682, 0.9797], ["Ta", 0.4847, 0.271, 0.6485], ["O", 0.8441, 0.1299, 0.1561], ["Sc", 0.2087, 0.9772, 0.9501], ["O", 0.4952, 0.5256, 0.2539], ["O", 0.1025, 0.3709, 0.5006], ["O", 0.0263, 0.9703, 0.9678], ["Sc", 0.6869, 0.8331, 0.1469], ["N", 0.5034, 0.6312, 0.5715], ["O", 0.3247, 0.6692, 0.3939], ["O", 0.6542, 0.6723, 0.0652], ["O", 0.9491, 0.2295, 0.9255], ["O", 0.7105, 0.6884, 0.3146], ["Ta", 0.4928, 0.6966, 0.7536], ["O", 0.3136, 0.3897, 0.3446], ["O", 0.4443, 0.2382, 0.0835], ["Sc", 0.4826, 0.2844, 0.2766], ["N", 0.1594, 0.764, 0.9277], ["N", 0.3184, 0.2234, 0.7255], ["O", 0.9868, 0.8126, 0.7669], ["O", 0.1172, 0.6152, 0.5805], ["O", 0.7502, 0.6954, 0.5808], ["O", 0.4802, 0.2297, 0.4777], ["Ta", 0.2344, 0.6109, 0.9475], ["Ta", 0.3122, 0.7925, 0.2196], ["Sc", 0.1862, 0.4538, 0.655], ["Sc", 0.5935, 0.0057, 0.8695], ["O", 0.818, 0.9256, 0.5661], ["O", 0.6148, 0.3811, 0.6501], ["O", 0.4078, 0.0571, 0.9166], ["Ta", 0.8623, 0.0973, 0.3174], ["O", 0.2808, 0.3943, 0.9408], ["Sc", 0.7014, 0.4935, 0.2828], ["Ta", 0.1515, 0.3151, 0.3335], ["O", 0.5776, 0.9328, 0.0416], ["O", 0.5159, 0.1035, 0.2716], ["O", 0.0947, 0.369, 0.1741], ["O", 0.4248, 0.655, 0.9148], ["O", 0.8027, 0.4758, 0.444], ["O", 0.2029, 0.1674, 0.9731], ["O", 0.9986, 0.0029, 0.3359], ["Ta", 0.0935, 0.7084, 0.4337], ["Sc", 0.9147, 0.3469, 0.511], ["O", 0.1763, 0.8418, 0.5259], ["O", 0.9578, 0.2483, 0.3592], ["O", 0.1981, 0.9598, 0.766], ["Sc", 0.6342, 0.3018, 0.0191], ["O", 0.5173, 0.2834, 0.8419], ["O", 0.392, 0.0051, 0.5654], ["O", 0.8517, 0.4945, 0.1622], ["O", 0.6781, 0.1365, 0.9673], ["Sc", 0.5455, 0.0555, 0.4422], ["Ta", 0.3631, 0.2431, 0.9179], ["O", 0.5847, 0.4575, 0.4364], ["O", 0.3534, 0.9131, 0.3506], ["O", 0.365, 0.4251, 0.5834], ["O", 0.2113, 0.1631, 0.3049], ["O", 0.0626, 0.386, 0.7856], ["Ta", 0.7507, 0.8069, 0.4312], ["O", 0.772, 0.3899, 0.9098], ["Sc", 0.7183, 0.5641, 0.9271], ["O", 0.0766, 0.5639, 0.3228], ["Ta", 0.422, 0.5274, 0.4467], ["O", 0.9327, 0.7559, 0.4315], ["O", 0.1469, 0.8065, 0.2898], ["O", 0.7347, 0.1244, 0.45], ["O", 0.2448, 0.586, 0.7718], ["O", 0.5848, 0.8696, 0.4736], ["Ta", 0.9691, 0.8017, 0.9545], ["Sc", 0.1723, 0.9905, 0.387], ["Ta", 0.2596, 0.0713, 0.6538], ["Sc", 0.163, 0.7652, 0.7152], ["O", 0.5588, 0.4747, 0.0127], ["Sc", 0.4012, 0.814, 0.5064], ["O", 0.6457, 0.3313, 0.2094], ["O", 0.8288, 0.8853, 0.0384], ["O", 0.9855, 0.7062, 0.1081], ["O", 0.7621, 0.9297, 0.3031], ["O", 0.4897, 0.7684, 0.1993], ["Sc", 0.1032, 0.3215, 0.982], ["O", 0.838, 0.6963, 0.8855], ["Ta", 0.4868, 0.608, 0.1015], ["N", 0.8789, 0.2179, 0.658]]}, "run_times": ["r²SCAN and HSE06 on the channel's crystal in our DFT code (8 atoms): 8 s on 16 vCPUs (Intel Xeon).", "melt, quench and vibrations of the glass with PET-MAD, 6 runs (99 atoms): 1,818 to 2,136 s each on 4 vCPUs (AMD EPYC).", "r²SCAN relaxation of the glass in our DFT code, 6 runs (99 atoms): 211 to 496 s each on 16 vCPUs (Intel Xeon).", "levels of the glass in our DFT code, once with HSE06 and twice with dielectric-dependent PBE0, 6 runs (99 atoms): 332 to 553 s each on 16 vCPUs (Intel Xeon).", "melt and quench of the insulator on the channel with PET-MAD, 10 runs (278 atoms): 973 to 2,416 s each on 16 vCPUs (AMD EPYC, Intel Xeon).", "r²SCAN relaxation of the stack in our DFT code, 10 runs (374 atoms): 226 to 627 s each on 16 vCPUs (Intel Xeon)."]}